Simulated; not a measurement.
{"formula": "Pd(SO4)2", "space_group": "C2/m", "property": "phonon spectrum", "method": {"name": "harmonic phonons by finite displacements in r²SCAN+rVV10", "program": "The DFT code for the forces and phonopy 4.13 for the interpolation, with our own scripts for the force constants and sums", "known_error": "In our tests of r²SCAN on insulators without moments, the highest optical frequency at Γ, without any longitudinal shift, was typically 1.3% from the measured one (91 crystals) and the entropy at 298 K 1.2% (62), with nine in ten within about 6 and 4%, but one soft polar mode was 30% too low."}, "notes": ["The force constants are from frozen waves at 6 distinct wavevectors, on a superlattice that is at least 9 Å across.", "The LO–TO splitting is from Born charges and ε∞ found by perturbation theory with r²SCAN.", "The optical frequencies at Γ are without the shift of the longitudinal modes.", "The sums over the modes are given whether or not the crystal survives to each temperature, and leave out anharmonicity and thermal expansion.", "An instability between the calculated wavevectors could be missed, as could a weak one to a uniform strain.", "The Debye temperature is that of a Debye spectrum with the same mean frequency, and can lie far from the usual one, which rests on the sound waves.", "The dispersion's lines are in the reciprocal axes of the conventional cell, and run from Γ up to the wave that doubles the primitive cell. A point with * is interpolated, which is least sure for the lowest branches, and can make a real mode imaginary. At ζ = 0 the longitudinal modes have their shift for that direction. On a superlattice under 10 Å across, a low mode with * can be off by half or more, as one was in our test of HfVGe. Here the interpolation may well make the lowest modes too soft.", "Wavevectors q are in the reciprocal axes of the conventional cell.", "The remaining notes are on the crystal's structure and ground state.", "In our tests on compounds of Rh, Ir, Pd, Pt or Au with oxygen or a halogen, the gap in r²SCAN+rVV10 was typically 30 to 50% narrower than HSE06's, which may itself be too wide."], "caution": "Some of these results are doubtful; see the notes after them.", "structure": {"cell": {"a": 9.518, "b": 6.59, "c": 4.55, "beta": 100.8}, "sites": [["Pd", "2a", 0, 0, 0], ["S", "4i", 0.1966, 0, 0.6576], ["O", "4i", 0.1748, 0, 0.321], ["O", "4i", 0.3467, 0, 0.7636], ["O", "8j", 0.115, 0.1754, 0.7654]], "relaxed_in": "r²SCAN+rVV10", "starting_structure": "a calculated one from the Alexandria database"}, "values": {"has_imaginary_modes": false, "highest_frequency_cm-1": 1351, "optical_frequencies_at_gamma_cm-1": [85, 138, 171, 173, 218, 221, 250, 287, 296, 310, 358, 378, 403, 428, 540, 542, 559, 577, 585, 594, 633, 657, 900, 902, 903, 947, 967, 1022, 1320, 1321], "highest_longitudinal_frequency_at_gamma_cm-1": 1348, "frequencies_at_zone_boundary_cm-1": {"q = (1/2, 1/2, 0)": [23, 41, 62, 68, 141, 172, 177, 215, 216, 243, 287, 297, 312, 358, 378, 405, 428, 540, 544, 563, 578, 582, 598, 641, 656, 902, 903, 912, 944, 969, 1022, 1323, 1330], "q = (1, 0, 0)": [38, 47, 62, 76, 145, 173, 181, 212, 212, 236, 290, 298, 314, 359, 373, 408, 428, 540, 546, 567, 574, 581, 603, 646, 655, 903, 907, 913, 933, 967, 1022, 1314, 1349], "q = (0, 0, 1/2)": [82, 83, 85, 113, 134, 161, 166, 196, 227, 237, 289, 290, 351, 352, 384, 386, 402, 527, 543, 571, 576, 601, 611, 655, 677, 896, 908, 909, 951, 971, 1079, 1320, 1323], "q = (1/2, 1/2, 1/2)": [84, 84, 93, 120, 130, 161, 165, 197, 233, 234, 289, 291, 349, 361, 381, 384, 397, 524, 547, 564, 581, 594, 608, 652, 679, 897, 908, 908, 952, 978, 1065, 1323, 1326], "q = (1, 0, 1/2)": [88, 92, 98, 126, 126, 159, 164, 199, 228, 238, 287, 294, 342, 370, 380, 383, 393, 522, 549, 559, 586, 593, 599, 650, 682, 898, 907, 910, 950, 982, 1055, 1325, 1332]}, "dispersion_cm-1": {"(ζ, 0, 0)": {"ζ = 0": [0, 0, 0, 85, 138, 171, 173, 219, 221, 250, 287, 298, 310, 358, 378, 403, 430, 541, 546, 559, 585, 589, 594, 641, 657, 900, 902, 908, 947, 972, 1022, 1320, 1343], "ζ = 1/2*": [28, 33, 44, 82, 138, 173, 178, 215, 218, 242, 289, 298, 313, 358, 377, 404, 427, 540, 546, 563, 579, 585, 600, 643, 656, 901, 903, 908, 943, 970, 1022, 1317, 1346], "ζ = 1": [38, 47, 62, 76, 145, 173, 181, 212, 212, 236, 290, 298, 314, 359, 373, 408, 428, 540, 546, 567, 574, 581, 603, 646, 655, 903, 907, 913, 933, 967, 1022, 1314, 1349]}, "(0, ζ, 0)": {"ζ = 0": [0, 0, 0, 85, 141, 171, 173, 218, 221, 251, 287, 296, 310, 358, 378, 408, 428, 541, 542, 559, 577, 585, 602, 633, 657, 902, 903, 916, 947, 967, 1022, 1320, 1321], "ζ = 1/2*": [15, 47, 54, 70, 144, 172, 177, 215, 215, 243, 288, 296, 313, 359, 377, 409, 429, 540, 543, 563, 571, 582, 602, 639, 656, 903, 904, 915, 942, 967, 1022, 1316, 1332], "ζ = 1": [38, 47, 62, 76, 145, 173, 181, 212, 212, 236, 290, 298, 314, 359, 373, 408, 428, 540, 546, 567, 574, 581, 603, 646, 655, 903, 907, 913, 933, 967, 1022, 1314, 1349]}, "(0, 0, ζ)": {"ζ = 0": [0, 0, 0, 85, 138, 171, 173, 221, 224, 250, 287, 310, 330, 358, 378, 403, 429, 541, 542, 559, 585, 594, 594, 657, 687, 900, 902, 908, 947, 1022, 1081, 1320, 1323], "ζ = 1/4*": [15, 53, 97, 100, 130, 178, 179, 201, 206, 246, 265, 331, 342, 350, 384, 389, 407, 529, 544, 580, 582, 596, 600, 636, 694, 896, 898, 919, 949, 995, 1084, 1320, 1323], "ζ = 1/2": [82, 83, 85, 113, 134, 161, 166, 196, 227, 237, 289, 290, 351, 352, 384, 386, 402, 527, 543, 571, 576, 601, 611, 655, 677, 896, 908, 909, 951, 971, 1079, 1320, 1323]}}, "density_of_states": {"bin_width_cm-1": 100, "percent_of_modes": [10, 14, 11, 14, 4, 16, 8, 0, 3, 12, 3, 0, 0, 6]}, "mean_frequency_cm-1": 514, "mean_frequency_by_element_cm-1": {"Pd": 249, "S": 635, "O": 517}, "debye_temperature_of_the_mean_frequency_K": 987, "widest_gap_cm-1": 229, "branch_groups": [{"branches": 17, "range_cm-1": [0, 431], "kinetic_energy_percent": {"O": 70, "Pd": 16, "S": 14}}, {"branches": 2, "range_cm-1": [521, 550], "kinetic_energy_percent": {"O": 75, "S": 24}}, {"branches": 6, "range_cm-1": [559, 715], "kinetic_energy_percent": {"O": 85, "S": 11}}, {"branches": 3, "range_cm-1": [893, 922], "kinetic_energy_percent": {"O": 83, "S": 17}}, {"branches": 1, "range_cm-1": [933, 952], "kinetic_energy_percent": {"O": 59, "S": 41}}, {"branches": 2, "range_cm-1": [967, 1085], "kinetic_energy_percent": {"O": 64, "S": 35}}, {"branches": 2, "range_cm-1": [1314, 1351], "kinetic_energy_percent": {"O": 60, "S": 40}}], "zero_point_energy_meV_per_atom": 95.7, "vibrational_free_energy_meV_per_atom": {"50 K": 95, "100 K": 94, "200 K": 85, "298 K": 71, "600 K": -3, "1000 K": -151}, "vibrational_entropy_J_per_K_mol_atoms": {"50 K": 1.9, "100 K": 4.9, "200 K": 11.1, "298 K": 16.6, "600 K": 29.7, "1000 K": 41.1}, "isochoric_heat_capacity_J_per_K_mol_atoms": {"50 K": 2.8, "100 K": 6.3, "200 K": 11.9, "298 K": 15.7, "600 K": 21.3, "1000 K": 23.4}, "isochoric_specific_heat_at_298_K_J_per_g_K": 0.578, "mean_on_site_force_constant_N_per_m": {"Pd": 596, "S": 1089, "O": 359}, "rms_displacement_along_one_axis_at_298_K_Å": null, "rms_displacement_along_one_axis_at_0_K_Å": null, "rms_displacement_by_axis_at_298_K_Å": null}, "ground_state": {"method": "r²SCAN+rVV10", "program": "dft", "energy_above_hull_meV_per_atom": 0, "magnetic_order": "none"}, "notes_on_the_results": {"notes": ["No mode is imaginary at the wavevectors that were calculated. Between them the interpolation dips to 16i cm⁻¹ in a few modes, which is probably its own error. Calculated directly at q = (0, 0, 1/6), where it gave 13i, the lowest mode is 22 cm⁻¹.", "The zone's boundary is listed only where a wave doubles the cell. The softest mode there has 42% of its kinetic energy on O, 37% on Pd and 21% on S.", "The displacements are unsettled and may be far off, and the sums at 50 to 200 K are less sure than the rest, since they rest on the longest waves, which the interpolation makes too soft.", "The remaining notes are on the crystal's structure and ground state.", "Learned potentials relaxed some other structures of this formula and put them higher, and DFT didn't calculate them, so one may still be lower."]}, "run_times": {"this_property": ["r²SCAN+rVV10 single point (11 atoms, 192 k-points): 14 s on 4 vCPUs (AMD EPYC).", "r²SCAN+rVV10 single point, 102 runs: from 7 s (11 atoms, 192 k-points) to 45 s (66 atoms, 32 k-points) on 16 vCPUs (AMD EPYC), summing to 26 min.", "r²SCAN DFPT permittivity and Born charges with their ground state (11 atoms, 105 k-points, further k-points of its own for the field's response): 18 s on 16 vCPUs (AMD EPYC).", "phonopy, phonon spectrum and thermal properties from given force constants (11 atoms): 3 s on 4 vCPUs (AMD EPYC).", "phonopy, phonon density of states from given force constants (11 atoms): 3 s on 4 vCPUs (AMD EPYC).", "phonopy, phonon dispersion from given force constants (11 atoms): 1 s on 4 vCPUs (AMD EPYC).", "Together these used 7.0 vCPU-hours."]}}